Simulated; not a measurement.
{"formula": "GaS2", "space_group": "P-1", "property": "one free layer's structure and bands, and the energy to peel it off the crystal", "method": {"name": "r²SCAN+rVV10, with HSE06 for the gap that is marked so", "program": "dft", "known_error": "In our tests its exfoliation energies lay within the wide scatter of measurements for three crystals and 35% under the one measurement for a fourth, the gaps of 11 monolayers were on average a fifth narrower than tunnelling spectra give on a substrate (which itself narrows them), and the ionisation energies of three dichalcogenides were within 0.15 eV of the usual values on a substrate, so that with the narrow gaps their affinities came out 0.4 to 0.6 eV too large, while wide-gap BN's ionisation energy was 1.5 eV too small. Those tests were all without HSE06."}, "notes": ["The layer's values leave out spin–orbit coupling.", "The shortest contact between the crystal's layers is S–S.", "The layer was relaxed with about 14 Å of vacuum between its images, keeping its symmetry, and wasn't tested for distortions or unstable vibrations. Its cell is converged to about 0.3% by its stress, with any steps made between relaxations in fixed cells.", "The space group and the ground state are the bulk crystal's, as are the sizes of the errors in the later notes, though their warnings about the method hold for the layer too.", "The remaining notes are on the crystal's structure and ground state.", "The gap in r²SCAN+rVV10 is typically 20 to 30% too narrow, by our tests."], "caution": "Some of these results are doubtful; see the notes after them.", "values": {"exfoliation_energy_meV_per_Å2": 16.3, "exfoliation_energy_meV_per_atom": 74, "layer_band_gap_eV": 1.69, "layer_gap_is_direct": true, "layer_valence_top_at": "Γ", "layer_conduction_bottom_at": "Γ", "layer_band_gap_hse06_eV": 2.45, "layer_ionisation_energy_eV": 5.33, "layer_electron_affinity_eV": 3.64, "layer_magnetic_order": "none", "layer_thickness_between_outermost_nuclei_Å": 2.78, "layer_strain_when_freed_percent": {"least": -3.3, "greatest": 1.4}, "layer_spacing_in_the_crystal_Å": 4.87, "shortest_contact_between_layers_Å": 3.39}, "structure": {"free_layer": {"layer_group_in_its_standard_setting": "p-1", "cell": {"a": 3.651, "b": 7.372, "gamma": 94.22}, "columns": ["element", "x", "y", "height_Å"], "atoms": [["Ga", 0.2799, 0.1679, -0.089], ["Ga", 0.7201, 0.8321, 0.089], ["S", 0.7693, 0.0809, -1.391], ["S", 0.6094, 0.5644, -0.864], ["S", 0.3906, 0.4356, 0.864], ["S", 0.2307, 0.9191, 1.391]], "relaxed_in": "r²SCAN+rVV10"}, "bulk_crystal": {"cell": {"a": 3.68, "b": 5.008, "c": 7.489, "alpha": 101.25, "beta": 96.86, "gamma": 96.01}, "sites": [["Ga", "2i", 0.21, 0.4938, 0.3301], ["S", "2i", 0.1502, 0.6793, 0.0863], ["S", "2i", 0.3166, 0.775, 0.6267]], "relaxed_in": "r²SCAN+rVV10", "starting_structure": "a calculated one from the Alexandria database"}}, "ground_state": {"method": "r²SCAN+rVV10", "program": "dft", "energy_above_hull_meV_per_atom": 118, "magnetic_order": "none"}, "notes_on_the_results": {"notes": ["Where the edges lie is less sure than the gap, since other valleys may come close.", "In HSE06, by the DFT code, at the same positions and without spin–orbit coupling, the layer's gap is 2.45 eV, direct or nearly so. The crystal's gap in HSE06 is 2.17 eV."]}, "run_times": {"this_property": ["r²SCAN+rVV10 single point, 9 runs (6 atoms): from 5 s (108 k-points) to 8 s (21 k-points, cell with vacuum) on 4 vCPUs (AMD EPYC), summing to 61 s.", "r²SCAN+rVV10 relaxation in a fixed cell, 6 runs (6 atoms, 18 k-points, cell with vacuum): from 4 s (4 steps) to 7 s (7 steps) on 16 vCPUs, summing to 31 s.", "r²SCAN+rVV10 single point with band energies, 2 runs (6 atoms, 21 k-points, cell with vacuum): 5 s (bands at 78 k-points) and 8 s (bands at 60 k-points) on 16 vCPUs (AMD EPYC).", "r²SCAN+rVV10 single point with band energies (6 atoms, 21 k-points, bands at 17 k-points, cell with vacuum): 11 s on 4 vCPUs (AMD EPYC).", "HSE06 single point with band energies (6 atoms, 24 k-points, bands at 6 k-points, cell with vacuum): 12 s on 32 vCPUs (AMD EPYC).", "HSE06 single point with band energies (6 atoms, 144 k-points, bands at 3 k-points): 13 s on 16 vCPUs (AMD EPYC).", "Together these used 26 vCPU-minutes."]}}